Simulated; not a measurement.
{"formula": "KSnP", "space_group": "P6_3mc", "property": "band gap", "method": {"name": "HSE06, without phonons or spin–orbit coupling, but for the values that name the coupling", "program": "dft", "known_error": "In our tests on 150 semiconductors to which it gave 1 to 4 eV, HSE06 missed the measured gap by 0.3 eV on average, and was up to about 1 eV too narrow in ionic ones."}, "notes": ["HSE06's band edges were sought on its k-mesh, at points where the ground state's bands lie at or near their edges, and where its own levels pointed to a narrower gap. So a place that symmetry doesn't fix is usually taken from those bands, and is only rough.", "The change that spin–orbit coupling makes to the gap is from HSE06 made self-consistent with it.", "Coordinates of k are in the reciprocal axes of the conventional cell."], "structure": {"cell": {"a": 3.99, "c": 12.649}, "sites": [["K", "2b", "1/3", "2/3", 0], ["Sn", "2a", 0, 0, 0.2247], ["P", "2b", "1/3", "2/3", 0.3246]], "relaxed_in": "r²SCAN+rVV10", "starting_structure": "a calculated one, made by putting other elements into a structure from the Materials Project or the Crystallography Open Database and relaxing it with the learned potential PET-OMat"}, "values": {"band_gap_eV": 1.46, "gap_type": "indirect", "valence_top_at": "Γ", "conduction_bottom_at": "near k = (0.36, 0, 0)", "least_direct_gap_eV": 1.52, "least_direct_gap_at": "Γ", "band_gap_with_spin_orbit_eV": 1.43, "least_direct_gap_with_spin_orbit_eV": 1.51}, "ground_state": {"method": "r²SCAN+rVV10", "program": "dft", "energy_above_hull_meV_per_atom": 0, "band_gap_eV": 1.16, "band_gap_with_spin_orbit_eV": 1.13, "magnetic_order": "none"}, "run_times": {"this_property": ["HSE06 single point with band energies, 2 runs (6 atoms): 10 s (50 k-points, bands at 2 k-points) and 40 s (147 k-points, bands at 4 k-points) on 16 vCPUs.", "HSE06+SOC single point with band energies (6 atoms, 50 k-points, bands at 2 k-points): 63 s on 16 vCPUs (AMD EPYC).", "Together these used 30 vCPU-minutes."]}}